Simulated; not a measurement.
{"formula": "LiCoO2", "space_group": "R-3m", "property": "relaxed structure and ground state", "method": {"name": "vdW-DF2", "program": "VASP 6.6.1", "in_general": "The crystal is relaxed with density functional theory in VASP, a plane-wave PAW code, using vdW-DF2, a nonlocal van der Waals functional, with spin. DFT starts from a learned potential's guess (PET-MAD or PET-OMat) where that lies near the starting structure, and from the starting structure too where the guess goes far. A few collinear magnetic orders are tried wherever a moment survives, and the relaxation keeps the starting symmetry unless such an order lowers it. All this is at 0 K, for perfectly ordered crystals, without zero-point energy, spin–orbit coupling or a Hubbard U. VASP gives the energies, forces and stresses, and our own optimiser moves the atoms and the cell, with the stress corrected for the finite cutoff."}, "structure": {"cell": {"a": 2.903, "c": 14.229}, "sites": [["Li", "3a", 0, 0, 0], ["Co", "3b", 0, 0, 0.5], ["O", "6c", 0, 0, 0.2401]], "relaxed_in": "vdW-DF2", "starting_structure": "a measured one from the Crystallography Open Database", "before_relaxation": {"space_group": "R-3m", "cell": {"a": 2.815, "c": 14.052}, "sites": [["Li", "3a", 0, 0, 0], ["Co", "3b", 0, 0, 0.5], ["O", "6c", 0, 0, 0.2397]]}}, "values": {"volume_Å3_per_atom": 8.66, "density_g_per_cm3": 4.69, "formation_energy_eV_per_atom": -1.813, "band_gap_eV": 1.19, "least_direct_gap_eV": 1.24, "magnetic_order": "none"}, "measured": ["Measured at 298 K: a = 2.815 Å and c = 14.052 Å (Lin et al., Crystal Growth & Design, 2012; COD 4505482). The relaxed volume is 7.7% larger. In the measured cell, the relaxed fractional coordinates put every atom within 0.01 Å of its measured place."], "notes_on_the_results": {"notes": ["Relaxed LiCoO₂: space group R-3m, 4 atoms in the primitive cell, 8.66 Å³ per atom, 4.69 g/cm³", "Neighbours: Li has 6 O at 2.14 Å [LiO₆ octahedron, angles 86 to 94°]. Co has 6 O at 1.98 Å [CoO₆ octahedron, angles 85 to 95°]. O has 3 Co at 1.98 Å and 3 Li at 2.14 Å. The shortest Li–Li distance is 2.90 Å, Co–Co 2.90 Å and Li–Co 2.90 Å.", "Formation energy: −1.813 eV per atom, from bcc Li (space group Im-3m), ferromagnetic hcp Co (space group P6_3/mmc) and O₂ molecules.", "Magnetism: no moments. No lower state came from starting with parallel or opposed spins.", "Band gap (vdW-DF2): 1.19 eV, indirect, from a point near k = (0.19, 0, 1.19) to a point near k = (0.28, 0, 1.1). At their nearest, the two edges' k-points lie 0.23 Å⁻¹ apart. The least direct gap is 1.24 eV, at a point near k = (0.26, 0, 1.1). Here k is in the reciprocal axes of the conventional cell."]}, "run_times": {"this_calculation": ["VASP, vdW-DF2 single point, 8 runs: from 11 s (4 atoms, 108 k-points, light settings) to 11 min (8 atoms, 196 k-points, spin-polarised, light settings) on 16 vCPUs, summing to 32 min.", "The learned potential PET-OMat, finite-difference Hessian to precondition DFT's relaxation (4 atoms): 9 s on 4 vCPUs (AMD EPYC).", "VASP, vdW-DF2 relaxation (4 atoms, 196 k-points, 4 steps): 50 s on 16 vCPUs (Intel Xeon).", "VASP, vdW-DF2 single point with band energies (4 atoms, 256 k-points, bands at 190 k-points): 45 s on 16 vCPUs (Intel Xeon).", "Together these used 8.9 vCPU-hours."]}}